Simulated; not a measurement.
{"material": "amorphous HfSnO₄ on GaN", "family": "amorphous insulators on GaN and silicon carbide", "design": {"channel": "GaN", "host": "Hf", "guest": "Sn", "share": 0.5, "nitrogen": 0}, "what": "one cell of amorphous HfSnO₄", "formula": "Hf17Sn17O68", "method": "Quenched from the melt with the learned potential PET-MAD, which also gave the vibrations, and relaxed with its cell in r²SCAN (our DFT code). The gap with vibrations is from one snapshot, so its difference from the gap at rest is noisy. A gap is at Γ. It passes over one filled level for every 20 anions, and up to as many empty ones that are spread over fewer than ten atoms. The optical permittivity is from r²SCAN in VASP.", "check_against_measurements": {"summary": "Barriers for holes were compared with 18 photoemission values from three groups, mostly of simple oxides on GaN. A change of insulator within one group's values was 0.63 eV off, against 1.03 eV for predicting no change, but among the metal oxides alone it was hardly better than predicting no change. Barriers for electrons failed the same check (1.6 eV off, no better than no change), and oxynitrides, the interface's own dipole and the other properties are unchecked.", "properties": {"barrier for holes": {"bar": "missed, with an error in a change of 0.63 eV, where 0.5 was allowed and predicting no change gives 1.03", "least_change_taken_as_resolved": "0.65 eV"}}, "failed": {"barrier for electrons": "an error in a change of 1.63 eV, against a bar of 0.50 and 1.60 for predicting no change"}}, "known_limit": "Against 12 measured cases on GaN and SiC, ten of this method's conduction edges were within about 0.8 eV, as often high as low. MgO's was about 3 eV too low, and that of an oxide of Al and Ti 1.5 eV too high. So a change in the barrier for electrons between insulators was no better than predicting none.", "caveats": ["By our own rule, a cell is partly crystallised if its cations' strongest Bragg peak is over half a perfect crystal's. Glassy ones have 0.15 to 0.4 of it, and some lie between.", "The hybrid's gaps of these glasses can miss those of real films by about 2 eV either way. Silica's is 9.9 eV against a measured 8.9 (Afanas'ev and Stesmans, 2000), and MgO's barriers on GaN are 2.3 eV for holes and 0.1 for electrons, against a measured 1.2 and 2.8 (Supardan and colleagues, 2019)."], "quench_ps": 14.4, "partly_crystallised": false, "density_g_cm3": 7.578, "optical_permittivity_zz": 4.064, "gap_ev": {"r2scan": 2.526, "hse06": 3.505, "dielectric_dependent_pbe0": 4.211, "dielectric_dependent_pbe0_with_vibrations": 3.849}, "cations": {"Hf": {"anions_around": 6.529, "median_bond_angstrom": 2.125}, "Sn": {"anions_around": 5.588, "median_bond_angstrom": 2.062}}, "largest_force_left_ev_angstrom": 0.042, "structure_from_learned_potential": {"lattice_angstrom": [[11.073, 0.0, 0.0], [0.0, 11.073, 0.0], [0.0, 0.0, 11.073]], "sites_fractional": [["O", 0.4362, 0.0781, 0.1211], ["O", 0.4878, 0.8071, 0.7008], ["O", 0.6875, 0.8684, 0.9738], ["O", 0.1218, 0.6848, 0.4488], ["Sn", 0.6698, 0.2772, 0.7696], ["O", 0.8148, 0.6355, 0.5746], ["O", 0.5602, 0.4169, 0.4376], ["O", 0.6787, 0.8356, 0.5192], ["O", 0.8325, 0.5414, 0.8563], ["Sn", 0.9879, 0.812, 0.9284], ["Hf", 0.3503, 0.4417, 0.0417], ["Hf", 0.1092, 0.3012, 0.2532], ["O", 0.0112, 0.4702, 0.2634], ["O", 0.4194, 0.9073, 0.9087], ["Hf", 0.4177, 0.7207, 0.8591], ["O", 0.551, 0.8853, 0.2297], ["O", 0.1672, 0.9412, 0.5124], ["Hf", 0.7332, 0.6685, 0.9513], ["Sn", 0.016, 0.0407, 0.4612], ["O", 0.8227, 0.1519, 0.7711], ["O", 0.6328, 0.1891, 0.6098], ["O", 0.322, 0.7595, 0.5194], ["O", 0.7195, 0.3055, 0.9458], ["O", 0.4167, 0.1799, 0.4193], ["Hf", 0.1654, 0.5623, 0.318], ["O", 0.215, 0.3991, 0.3578], ["Hf", 0.2764, 0.1057, 0.5187], ["Sn", 0.5714, 0.1967, 0.0418], ["O", 0.0652, 0.6961, 0.2145], ["O", 0.5831, 0.1257, 0.8616], ["O", 0.0815, 0.6666, 0.9617], ["O", 0.5253, 0.9981, 0.5709], ["O", 0.9244, 0.9768, 0.9915], ["O", 0.652, 0.0696, 0.3782], ["Sn", 0.4897, 0.0623, 0.2954], ["Hf", 0.4821, 0.695, 0.2072], ["O", 0.3843, 0.7131, 0.0472], ["Hf", 0.8954, 0.7839, 0.6583], ["Sn", 0.7588, 0.02, 0.8984], ["Sn", 0.7158, 0.679, 0.4294], ["Sn", 0.1527, 0.2257, 0.9761], ["O", 0.8365, 0.7741, 0.8275], ["Hf", 0.8996, 0.4909, 0.6852], ["O", 0.149, 0.0934, 0.1095], ["O", 0.9697, 0.1698, 0.2559], ["Sn", 0.3377, 0.4041, 0.7517], ["Sn", 0.9982, 0.0137, 0.1631], ["Hf", 0.716, 0.0197, 0.5561], ["Sn", 0.6212, 0.4106, 0.2707], ["O", 0.8107, 0.7586, 0.2982], ["O", 0.2711, 0.5229, 0.6409], ["O", 0.1633, 0.8921, 0.9577], ["O", 0.2427, 0.3054, 0.1228], ["O", 0.7749, 0.3224, 0.23], ["O", 0.4889, 0.5055, 0.1803], ["O", 0.5381, 0.6937, 0.3909], ["O", 0.0554, 0.93, 0.314], ["O", 0.2802, 0.1027, 0.908], ["O", 0.5823, 0.6534, 0.8681], ["O", 0.3282, 0.2662, 0.6158], ["O", 0.3649, 0.5405, 0.8814], ["O", 0.0183, 0.6505, 0.677], ["Sn", 0.7899, 0.1597, 0.2944], ["Hf", 0.1966, 0.6784, 0.6273], ["O", 0.3716, 0.9558, 0.3961], ["Sn", 0.9836, 0.2253, 0.712], ["O", 0.6426, 0.6958, 0.1228], ["O", 0.2366, 0.3598, 0.8916], ["O", 0.0257, 0.8834, 0.7588], ["O", 0.7473, 0.5388, 0.3197], ["O", 0.8552, 0.1344, 0.4688], ["O", 0.2484, 0.8782, 0.1779], ["O", 0.754, 0.3964, 0.6732], ["O", 0.1508, 0.1625, 0.3971], ["O", 0.5122, 0.3691, 0.715], ["O", 0.2573, 0.7738, 0.7661], ["O", 0.6903, 0.9619, 0.7352], ["O", 0.8329, 0.9881, 0.2371], ["O", 0.5607, 0.2362, 0.2224], ["O", 0.0941, 0.1083, 0.6257], ["Hf", 0.4962, 0.9832, 0.7568], ["Sn", 0.4981, 0.2918, 0.5411], ["O", 0.3259, 0.0226, 0.685], ["O", 0.3058, 0.6914, 0.2852], ["O", 0.2268, 0.5403, 0.1352], ["O", 0.808, 0.5248, 0.0799], ["Hf", 0.484, 0.8297, 0.518], ["O", 0.4709, 0.3259, 0.9852], ["Hf", 0.177, 0.9859, 0.7845], ["Hf", 0.1983, 0.7133, 0.0888], ["Sn", 0.2174, 0.8365, 0.3685], ["Hf", 0.7176, 0.8674, 0.1537], ["O", 0.893, 0.9304, 0.5534], ["O", 0.0658, 0.1314, 0.8467], ["O", 0.8713, 0.754, 0.0727], ["O", 0.9911, 0.3612, 0.5965], ["Hf", 0.8945, 0.6167, 0.2095], ["O", 0.9734, 0.3696, 0.823], ["O", 0.0102, 0.31, 0.0613], ["Sn", 0.8763, 0.3982, 0.9731], ["Sn", 0.3031, 0.9851, 0.0432], ["O", 0.7058, 0.0802, 0.0702]]}, "structure_after_r2scan": {"lattice_angstrom": [[11.112, 0.149, 0.012], [0.149, 11.072, 0.189], [0.012, 0.189, 10.942]], "sites_fractional": [["O", 0.4363, 0.0826, 0.1166], ["O", 0.491, 0.8097, 0.7029], ["O", 0.6842, 0.8725, 0.9741], ["O", 0.1249, 0.6843, 0.4547], ["Sn", 0.6722, 0.281, 0.7612], ["O", 0.8193, 0.6372, 0.5763], ["O", 0.5556, 0.4161, 0.4302], ["O", 0.6771, 0.8367, 0.5152], ["O", 0.8322, 0.5414, 0.8586], ["Sn", 0.9856, 0.8106, 0.9298], ["Hf", 0.3495, 0.4443, 0.0468], ["Hf", 0.1095, 0.3009, 0.2528], ["O", 0.011, 0.4699, 0.2688], ["O", 0.4196, 0.9053, 0.9103], ["Hf", 0.4173, 0.7202, 0.8604], ["O", 0.5511, 0.8892, 0.2344], ["O", 0.1684, 0.9382, 0.5154], ["Hf", 0.7322, 0.6702, 0.9532], ["Sn", 0.0174, 0.039, 0.4611], ["O", 0.8223, 0.153, 0.7717], ["O", 0.6347, 0.1921, 0.6039], ["O", 0.3265, 0.7581, 0.522], ["O", 0.712, 0.3095, 0.943], ["O", 0.4126, 0.1828, 0.4149], ["Hf", 0.1658, 0.5587, 0.3244], ["O", 0.2165, 0.3925, 0.3579], ["Hf", 0.2772, 0.1056, 0.5188], ["Sn", 0.5682, 0.2024, 0.0351], ["O", 0.0635, 0.6967, 0.2177], ["O", 0.5844, 0.1271, 0.8584], ["O", 0.0831, 0.6655, 0.9652], ["O", 0.5249, 0.0028, 0.5685], ["O", 0.922, 0.9753, 0.9913], ["O", 0.6511, 0.0747, 0.3708], ["Sn", 0.488, 0.0676, 0.2925], ["Hf", 0.4801, 0.6993, 0.2087], ["O", 0.3818, 0.7088, 0.0481], ["Hf", 0.898, 0.7821, 0.6589], ["Sn", 0.7564, 0.0215, 0.8971], ["Sn", 0.714, 0.6759, 0.4325], ["Sn", 0.1544, 0.2277, 0.9743], ["O", 0.8352, 0.7757, 0.8281], ["Hf", 0.9028, 0.4905, 0.6884], ["O", 0.1528, 0.0912, 0.11], ["O", 0.97, 0.1672, 0.2495], ["Sn", 0.3444, 0.3992, 0.7593], ["Sn", 0.0016, 0.0122, 0.1594], ["Hf", 0.7154, 0.0206, 0.5506], ["Sn", 0.6241, 0.413, 0.2653], ["O", 0.8094, 0.7554, 0.3002], ["O", 0.2781, 0.5211, 0.6423], ["O", 0.1624, 0.8886, 0.9677], ["O", 0.2442, 0.3036, 0.1219], ["O", 0.7728, 0.3201, 0.216], ["O", 0.4901, 0.5091, 0.1741], ["O", 0.5375, 0.6928, 0.3952], ["O", 0.0618, 0.9294, 0.3137], ["O", 0.2813, 0.1022, 0.903], ["O", 0.582, 0.6521, 0.8731], ["O", 0.3313, 0.2611, 0.6209], ["O", 0.3642, 0.5412, 0.8827], ["O", 0.0219, 0.6476, 0.6821], ["Sn", 0.7916, 0.156, 0.2844], ["Hf", 0.1996, 0.6764, 0.6314], ["O", 0.37, 0.9608, 0.3978], ["Sn", 0.9846, 0.2222, 0.7156], ["O", 0.6411, 0.7002, 0.1269], ["O", 0.2253, 0.3678, 0.8873], ["O", 0.0249, 0.8831, 0.7589], ["O", 0.7484, 0.5347, 0.3258], ["O", 0.8541, 0.134, 0.4627], ["O", 0.2654, 0.8743, 0.183], ["O", 0.7566, 0.4023, 0.6664], ["O", 0.1464, 0.1618, 0.3969], ["O", 0.5147, 0.3733, 0.7068], ["O", 0.2554, 0.7786, 0.7669], ["O", 0.692, 0.9641, 0.7321], ["O", 0.8379, 0.984, 0.2359], ["O", 0.5521, 0.2473, 0.2133], ["O", 0.0934, 0.104, 0.6285], ["Hf", 0.4979, 0.9848, 0.7565], ["Sn", 0.4929, 0.2916, 0.5362], ["O", 0.3256, 0.0172, 0.6836], ["O", 0.3049, 0.6834, 0.2898], ["O", 0.2245, 0.539, 0.1392], ["O", 0.8038, 0.5252, 0.0844], ["Hf", 0.4848, 0.8339, 0.5183], ["O", 0.4581, 0.3245, 0.9661], ["Hf", 0.1781, 0.9787, 0.7848], ["Hf", 0.1967, 0.716, 0.0925], ["Sn", 0.2217, 0.8345, 0.3722], ["Hf", 0.7171, 0.8697, 0.157], ["O", 0.8932, 0.9287, 0.5493], ["O", 0.0658, 0.1279, 0.8536], ["O", 0.869, 0.7522, 0.0733], ["O", 0.9978, 0.3623, 0.6008], ["Hf", 0.8944, 0.6148, 0.2118], ["O", 0.9643, 0.3614, 0.8284], ["O", 0.0129, 0.3141, 0.0642], ["Sn", 0.8692, 0.3949, 0.9799], ["Sn", 0.3064, 0.9857, 0.0439], ["O", 0.7041, 0.0825, 0.0724]]}, "run_times": ["r²SCAN and HSE06 on the channel's crystal in our DFT code (4 atoms): 11 s on 16 vCPUs (Intel Xeon).", "melt, quench and vibrations of the glass with PET-MAD, 6 runs (102 atoms): 1,471 to 1,591 s each on 4 vCPUs (AMD EPYC).", "r²SCAN relaxation of the glass in our DFT code, 6 runs (102 atoms): 178 to 935 s each on 16 vCPUs (AMD EPYC, Intel Xeon).", "levels of the glass in our DFT code, once with HSE06 and twice with dielectric-dependent PBE0, 6 runs (102 atoms): 383 to 2,407 s each on 16 vCPUs (AMD EPYC, Intel Xeon).", "melt and quench of the insulator on the channel with PET-MAD, 10 runs (285 atoms): 1,257 to 2,180 s each on 16 vCPUs (AMD EPYC).", "r²SCAN relaxation of the stack in our DFT code, 10 runs (375 atoms): 506 to 1,375 s each on 16 vCPUs (AMD EPYC, Intel Xeon)."]}